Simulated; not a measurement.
{"title": "the first reaction of F₂ near the C–Si back bond of (*Si)CF₃, on Si(100)-(2×1), with one F on each dimer atom (after 2 F₂)", "sort": "an etchant's first reaction at a bond", "process": "chemical etching, by neutral molecules or atoms in a vacuum, with no ions, light or solvent", "equation": "the surface + F₂(g) → F (on a further Si47 and a further Si56) + F (on a further Si52), with the surface's Si47–Si56 parted", "notation": "A star marks an atom that is bound to the rest of the solid, a dot a dangling bond, and (g) one molecule or atom in the gas.", "surface": "Si(100)-(2×1), with one F on each dimer atom. C took the place of the reacting Si atom. The surface had already been through (*Si)₂(*SiF)CF + F₂(g) → (*Si)₂CF₂ + *SiF₂. Then came (*Si)₂CF₂ + F₂(g) → (*Si)CF₃ + *SiF. Each earlier step gave the lowest such product that a search found, whatever its barrier.", "molecules": ["F₂, fluorine"], "method": {"slab": "The slab was cut from the bulk crystal, with 7 atomic layers and an H-capped back. The lowest 2 layers and their H are held. For this record DFT relaxed all but the 32 held atoms of the slab's 84 (Si₅₅CH₁₆F₁₂), in a periodic cell of 10.87 by 10.87 Å at 90° (1.18 nm²) that is 25 Å high. The cell's sides and the held atoms' places were set beforehand, with our DFT code, another plane-wave PAW code.", "dft": "Plane-wave PAW DFT in VASP 6.6.1, with a cutoff of 500 eV, a 2×2 mesh of k-points shifted from Γ by 0.5 and 0.5 of a step, Gaussian smearing of 0.01 eV and a dipole correction. Each gas is one molecule in a box, at the same cutoff. The PAW datasets are VASP's C_GW_new, F_GW_new, H_GW and Si, whose projectors are applied in real space on slabs. Structures were converged on r²SCAN+rVV10's own forces, to 0.03 eV/Å unless a doubt says otherwise, by our optimiser, in which a learned potential only chooses the next point. Each energy is then a single point from a fresh start, with its total moment held at a whole number. Where a closed shell on a slab had orbitals that polarise easily, or a narrow gap, a start with opposed moments was tried too, and a triplet if that won, if the gap was narrow or, in r²SCAN+rVV10, if one atom had filled and empty levels close together. A molecule with a small gap was tried at other total moments. Other methods began from r²SCAN+rVV10's moments, and on a slab kept an open shell's total. The lowest state is given, and that search can miss a lower one. The values in HSE06-D3(BJ), rev-vdW-DF2 and RPBE are such single points on r²SCAN+rVV10's structures, and not those methods' own minima or saddles. RPBE has no dispersion term, so can put a state that dispersion binds, as it does a large adsorbed molecule, far too high. Short launches in RPBE start each run, seed its spins, and print the charges of r²SCAN+rVV10's orbitals, which they then hold still. Their energies and forces, of which VASP can warn, aren't used. HSE06's exact exchange is on VASP's coarser grid (PRECFOCK = Fast), which by an estimate puts about 1% of such cases off by 0.02 to 0.05 eV, or over 10% of a small value.", "search": "Paths were searched with the potential PET-MAD (PET-MAD-S 1.6, learned from r²SCAN without spin), with D3(BJ) added. From 3 choices of reacting atoms it relaxed 97 poses with the bonds half made, tried to climb from 17 of them to saddles, and drove the bonds from 10 other starts, and found 7 paths, repeats included. The choices were of these sorts: end on; side on. 2 of the lowest paths were then tried in DFT. The record gives one that runs downhill from the gas if there is one, and otherwise the lowest, preferring those without side reactions. Each saddle has a negative curvature in DFT, and was followed down on both sides. A lower path, or another reaction altogether, may exist. Any barrier between the gas and the path's start wasn't searched for in DFT. Beside those counts, a second search from 35 new starts, with another learned potential, offered DFT no further path. Paths that begin after some other reaction were refused.", "zero_point_terms": "They are harmonic, from the vibrations of 7 atoms at and around the reacting bonds, with all the others held. DFT's are from central differences of 0.03 Å, which soften the turning of an X–H, so that a free H₂'s or HF's reads up to about 200i cm⁻¹. "}, "known_errors": ["Where 17 saddles from the same search were set against experiments, mostly for small molecules on silicon and metals, r²SCAN+rVV10's energy from the gas was off by 0.38 eV on average (70% of their mean size), and too low in 16. Against seven measured activation energies of eliminations from silanes, halodisilanes and germanes in the gas, r²SCAN+rVV10 with zero-point terms was off by 0.18 eV on average (8%), and missed our mark on the changes between like reactions (0.28 eV off, or about 100% of their mean size). On those molecules ωB97M-V (7%) and CCSD(T) (5%) met our marks. The highest step of one atom's removal didn't predict the measured activation energies of eight whole etches of Si and SiO₂, and missed our mark. Three of those, all by halogens or their atoms, had a stage for which no path to a stable product was found, and the other five were off by 0.8 eV on average (about 80%). These checks, and any counts of repeated searches, are from calculations in our DFT code, another code. The quickest 26 of 28 steps that were searched afresh in both codes had the same sort of outcome, though in one a search found only a part of the path. Their r²SCAN+rVV10 barriers and other energies differed by a mean 0.018 eV (under 2%), and by at most 0.05 eV but for two reaction energies (0.13 and 0.28 eV), whose searches probably found different products. The other 2 weren't compared.", "In a random 44 steps with a whole barrier, a harder search from another seed moved that by a mean 0.04 eV (3%), and lowered no highest saddle by over 0.05 eV, but in two it found only a barrier 0.3 or 0.5 eV (5 or 48%) higher. Of eight with a partial or stray path, it lowered one by 1.05 eV (75% of those barriers' mean). Of 11 with no barrier, it gave a saddle in one. ", "Energies are electronic ones, extrapolated to no smearing, with no zero-point, thermal or entropy terms and no spin–orbit coupling. They hold for this slab and coverage, and the slab's size wasn't varied for this case.", "A surface that earlier steps prepared may not be in its lowest form. ", "Only this bond was searched, so the etchant may react more easily at another. "], "doubts": ["Some of these results are doubtful; see the notes after them."], "reacting_bonds": {"mechanism_searched": "A search for the cleavage of just this bond found no path from the whole etchant and surface. So this one asked only for one F–F bond's parting beside it, and the equation tells what followed.", "how_the_search_began": "end on", "bonds_to_break": ["F85–F86"], "pairs_that_the_search_drew_together": ["Si48–F85"]}, "outcome": "One saddle was found on the path.", "values": [{"quantity": "barrier", "definition": "The energy of the saddle less that of the path's start.", "eV": {"r²SCAN+rVV10": 0.06, "HSE06-D3(BJ)": 0.12, "rev-vdW-DF2": 0.08, "RPBE": 0.21}, "agreement": "The slab's 3 methods with dispersion span 0.06 eV.", "zero_point_term_to_add_eV": {"r²SCAN+rVV10": -0.01}}, {"quantity": "saddle's energy from the gas", "definition": "The energy of the saddle less that of the reactants apart. It's negative where the saddle lies below the gas's level.", "eV": {"r²SCAN+rVV10": -0.12, "HSE06-D3(BJ)": 0.07, "rev-vdW-DF2": -0.03, "RPBE": 0.35}, "agreement": "The slab's 3 methods with dispersion disagree on the sign, and span 0.19 eV, or 158% of r²SCAN+rVV10's value. RPBE, without dispersion, has the opposite sign to r²SCAN+rVV10.", "zero_point_term_to_add_eV": {"r²SCAN+rVV10": 0.02}}, {"quantity": "reverse barrier", "definition": "The energy of the saddle less that of the path's end.", "eV": {"r²SCAN+rVV10": 5.59, "HSE06-D3(BJ)": 5.42, "rev-vdW-DF2": 5.39, "RPBE": 5.03}, "agreement": "The slab's 3 methods with dispersion span 0.20 eV, or 4% of r²SCAN+rVV10's value.", "zero_point_term_to_add_eV": {"r²SCAN+rVV10": -0.04}}, {"quantity": "largest rise", "definition": "Each method's own largest rise from one state to a later one, between the reactants and the products, among the states that it calculated. In r²SCAN+rVV10 it's from the path's start to the saddle.", "eV": {"r²SCAN+rVV10": 0.06, "HSE06-D3(BJ)": 0.12, "rev-vdW-DF2": 0.08, "RPBE": 0.35}, "agreement": "The slab's 3 methods with dispersion span 0.06 eV.", "zero_point_term_to_add_eV": {"r²SCAN+rVV10": -0.01}}, {"quantity": "adsorption energy", "definition": "The energy of the path's start less that of the reactants apart. It's negative where the gas binds, before it reacts. Only places near the reacting sites were searched.", "eV": {"r²SCAN+rVV10": -0.17, "HSE06-D3(BJ)": -0.05, "rev-vdW-DF2": -0.11, "RPBE": 0.14}, "agreement": "The slab's 3 methods with dispersion agree on the sign, and span 0.12 eV, or 71% of r²SCAN+rVV10's value. RPBE, without dispersion, has the opposite sign to r²SCAN+rVV10.", "zero_point_term_to_add_eV": {"r²SCAN+rVV10": 0.02}}, {"quantity": "reaction energy", "definition": "The energy of the path's end less that of the reactants apart. It's negative where the step releases energy. The product is the minimum in which this path ends, and may not be the lowest.", "eV": {"r²SCAN+rVV10": -5.71, "HSE06-D3(BJ)": -5.35, "rev-vdW-DF2": -5.42, "RPBE": -4.68}, "agreement": "The slab's 3 methods with dispersion agree on the sign, and span 0.36 eV, or 6% of r²SCAN+rVV10's value. RPBE, without dispersion, has the same sign as r²SCAN+rVV10.", "zero_point_term_to_add_eV": {"r²SCAN+rVV10": 0.06}}], "rate_constants": {"about": "log₁₀ of rates in s⁻¹ over one saddle at one site, by harmonic transition-state theory. Each takes its method's energies, and r²SCAN+rVV10's quantum vibrations of the atoms that the zero-point terms cover, with those under 50 cm⁻¹ raised to that. The spread is that of the methods with dispersion. It isn't the whole error, since tunnelling, other paths, anharmonic motion and the other atoms' entropy are left out. None is given where a barrier is too low for the theory, or from a molecule that the method binds by under 3kT. They haven't been checked against measurements, and aren't rates of growth or etching.", "tables": [{"of": "From the gas over the saddle. It's for a free site and an ideal gas at 1 Torr, and holds while adsorbed molecules mostly desorb again. None is given where they would mostly fill the site.", "rates": [{"celsius": 25, "log10_per_second": {"r²SCAN+rVV10": 4.3, "HSE06-D3(BJ)": 1.1, "rev-vdW-DF2": 2.9, "RPBE": -3.6}, "spread_in_decades": 3.2}, {"celsius": 250, "log10_per_second": {"r²SCAN+rVV10": 3.8, "HSE06-D3(BJ)": 2.0, "rev-vdW-DF2": 3.0, "RPBE": -0.7}, "spread_in_decades": 1.8}, {"celsius": 600, "log10_per_second": {"r²SCAN+rVV10": 3.7, "HSE06-D3(BJ)": 2.6, "rev-vdW-DF2": 3.2, "RPBE": 1.0}, "spread_in_decades": 1.1}]}, {"of": "From the path's start over the saddle. The molecule can desorb instead, so this doesn't rank gases by how readily they react.", "rates": [{"celsius": 25, "log10_per_second": {"r²SCAN+rVV10": 11.1, "HSE06-D3(BJ)": null, "rev-vdW-DF2": 10.7, "RPBE": null}}, {"celsius": 250, "log10_per_second": {"r²SCAN+rVV10": 11.5, "HSE06-D3(BJ)": null, "rev-vdW-DF2": null, "RPBE": null}}]}, {"of": "Backwards from the path's end over the saddle. ", "rates": [{"celsius": 25, "log10_per_second": {"r²SCAN+rVV10": -80.2, "HSE06-D3(BJ)": -77.4, "rev-vdW-DF2": -76.7, "RPBE": -70.7}, "spread_in_decades": 3.5}, {"celsius": 250, "log10_per_second": {"r²SCAN+rVV10": -39.6, "HSE06-D3(BJ)": -37.9, "rev-vdW-DF2": -37.6, "RPBE": -34.1}, "spread_in_decades": 2.0}, {"celsius": 600, "log10_per_second": {"r²SCAN+rVV10": -18.0, "HSE06-D3(BJ)": -17.0, "rev-vdW-DF2": -16.8, "RPBE": -14.7}, "spread_in_decades": 1.2}]}]}, "notes": ["In the potential, 6 of the 7 paths that were found reached the product with no saddle."], "states": {"about": "All of these are r²SCAN+rVV10's, unless a key names another method. An atom's number is its place in the cell, and a bonded neighbour is any atom within about 1.3 times the sum of the covalent radii, which at a saddle can be a mere contact. Energies count from the surface before the step, with any arriving gas far away. An imaginary wavenumber is from DFT's curvature along a direction that the optimiser's model gave, so its size is roughly a lower limit. A slab's gap and edges are those of the whole thin slab at its k-points, surface states and underside included, so they aren't the material's own. Those points omit Γ, so they can overstate even the slab's gap, and serve only to compare states. Where a molecule has no bound empty level, its LUMO is a state of its box. The dipole is the whole cell's, and is positive where its positive end is on top. Bader's charges are left out where their basins were doubtful, and on a slab with covalent bonds between like atoms, where their signs can mislead. Hirshfeld's are on another scale, and are usually several times smaller. ", "in_order": [{"state": "the surface before the step", "is": "a minimum", "bonded_neighbours_Å": {"Si48": "C49 1.98, Si33 2.36, Si56 2.36, Si36 2.40"}, "hirshfeld_charges_e": {"Si48": 0.07}, "gap_eV": {"r²SCAN+rVV10": 1.6, "HSE06-D3(BJ)": 2.06}, "band_edges_from_the_vacuum_eV": {"r²SCAN+rVV10": {"highest_filled": -6.85, "lowest_empty": -5.26}, "HSE06-D3(BJ)": {"highest_filled": -7.23, "lowest_empty": -5.17}}, "dipole_e_Å": -1.05}, {"state": "the arriving gas", "is": "a molecule of F₂", "lengths_Å": {"F85–F86": 1.4}, "bonded_neighbours_Å": {"F85": "F86 1.40", "F86": "F85 1.40"}, "hirshfeld_charges_e": {"F85": 0.0, "F86": 0.0}, "homo_lumo_gap_eV": {"r²SCAN+rVV10": 4.66, "HSE06-D3(BJ)": 7.13}}, {"state": "the path's start", "is": "a minimum", "energy_eV": -0.17, "lengths_Å": {"F85–F86": 1.4, "Si48–F85": 4.99}, "bonded_neighbours_Å": {"Si48": "C49 1.98, Si33 2.36, Si56 2.36, Si36 2.40", "F85": "F86 1.40", "F86": "F85 1.40"}, "hirshfeld_charges_e": {"Si48": 0.07, "F85": 0.02, "F86": 0.02}, "gap_eV": {"r²SCAN+rVV10": 1.32, "HSE06-D3(BJ)": 2.06}, "dipole_e_Å": -1.04}, {"state": "the saddle", "is": "a saddle", "energy_eV": -0.12, "lengths_Å": {"F85–F86": 1.41, "Si48–F85": 4.46}, "bonded_neighbours_Å": {"Si48": "C49 1.98, Si33 2.36, Si56 2.36, Si36 2.39", "F85": "F86 1.41", "F86": "F85 1.41"}, "hirshfeld_charges_e": {"Si48": 0.07, "F85": 0.03, "F86": 0.03}, "gap_eV": {"r²SCAN+rVV10": 0.77, "HSE06-D3(BJ)": 2.02}, "dipole_e_Å": -1.03}, {"state": "the path's end", "is": "a minimum", "energy_eV": -5.71, "lengths_Å": {"F85–F86": 3.03, "Si48–F85": 3.27}, "bonded_neighbours_Å": {"Si48": "C49 1.99, Si56 2.37, Si33 2.38, Si36 2.39", "F85": "Si56 1.73, Si47 1.86", "F86": "Si52 1.62"}, "hirshfeld_charges_e": {"Si48": 0.07, "F85": -0.06, "F86": -0.18}, "gap_eV": {"r²SCAN+rVV10": 0.88, "HSE06-D3(BJ)": 1.31}, "dipole_e_Å": -1.14, "other_bonds_since_the_reactants": "Si47–F85, Si52–F86 and Si56–F85 formed, and Si47–Si56 parted"}]}, "structures": {"about": "Positions in Å of the reacting groups and the atoms that hold them, with the vacuum along +z. The minima and saddles are r²SCAN+rVV10's. The slab is periodic in its plane, so two bonded atoms may be printed a cell apart.", "the path's start": "Si33 -0.09 5.41 12.43; Si36 2.74 2.85 12.40; Si47 -1.37 1.22 13.70; Si48 1.18 3.99 13.82; C49 1.29 5.11 15.45; Si52 5.47 2.68 15.01; Si56 0.40 2.06 14.93; F85 -2.25 2.89 17.26; F86 -3.53 3.20 17.77", "the saddle": "Si33 -0.09 5.40 12.43; Si36 2.74 2.86 12.38; Si47 -1.37 1.23 13.74; Si48 1.19 3.99 13.82; C49 1.30 5.11 15.44; Si52 5.44 2.65 15.00; Si56 0.45 2.05 14.94; F85 -2.30 2.94 16.39; F86 -3.19 3.11 17.47", "the path's end": "Si33 -0.10 5.37 12.44; Si36 2.83 2.85 12.45; Si47 -1.64 1.07 13.55; Si48 1.26 4.02 13.84; C49 1.35 5.20 15.43; Si52 5.48 2.40 15.49; Si56 0.84 2.15 15.23; F85 -0.85 1.84 15.05; F86 -3.81 2.03 15.62"}, "notes_on_the_results": {"doubts": ["By the path's end, Si47–Si56 parted too. The search didn't ask for that, and the energies include it.", "At the saddle none of the step's own bonds is clearly forming or breaking: each is either well beyond a bond's length or little changed by the unstable mode, in which F85 moves most. So it's either a very loose saddle or that of another motion on the way, such as a group's turning. Values that rest on it are this path's, and a better path may lie lower."]}, "run_times": ["r²SCAN+rVV10 relaxation in VASP, with the learned potential PET-MAD choosing the steps, 2 runs (80 atoms): 794 to 811 s each on 16 vCPUs (AMD EPYC).", "r²SCAN+rVV10 single point in VASP, after a rough start in RPBE, 19 runs (80 to 86 atoms): 194 to 482 s each on 32 vCPUs (AMD EPYC, Intel Xeon).", "search for the lowest product with the learned potential PET-MAD and D3(BJ), 3 runs (82 to 86 atoms): 125 to 214 s each on 16 vCPUs (AMD EPYC, Intel Xeon).", "r²SCAN+rVV10 relaxation of a molecule in VASP, with the learned potential PET-MAD choosing the steps, 3 runs (2 to 5 atoms): 121 to 214 s each on 8 vCPUs (AMD EPYC, Intel Xeon).", "r²SCAN+rVV10 single point of a molecule in VASP, after a rough start in RPBE, 3 runs (2 to 5 atoms): 95 to 115 s each on 8 vCPUs (AMD EPYC, Intel Xeon).", "r²SCAN+rVV10 relaxation in VASP, with the learned potential PET-MAD choosing the steps, 14 runs (81 to 86 atoms): 246 to 803 s each on 32 vCPUs (AMD EPYC, Intel Xeon).", "relaxations with the learned potential PET-MAD and D3(BJ) (84 atoms): 433 s on 8 vCPUs (AMD EPYC).", "search for the step's paths with the learned potential PET-MAD and D3(BJ), 2 runs (86 atoms): 1,825 to 7,685 s each on 16 vCPUs (AMD EPYC).", "starts for a second search with the learned potential PET-MAD and D3(BJ), 2 runs (86 atoms): 274 to 395 s each on 8 vCPUs (AMD EPYC).", "searches for saddles and their ends with a learned potential, and not DFT, 2 runs (86 atoms): 107 to 426 s each on one shared H100.", "first guesses at the step's saddles with the learned potential PET-MAD and D3(BJ) (86 atoms): 414 s on 16 vCPUs (AMD EPYC).", "relaxations with a learned potential, and not DFT (81 atoms): 7 s on one shared H100.", "checks of the proposed structures with the learned potential PET-MAD and D3(BJ) (86 atoms): 69 s on 8 vCPUs (AMD EPYC).", "rev-vdW-DF2 single point of a molecule in VASP, after a rough start in RPBE, 2 runs (2 to 5 atoms): 40 to 82 s each on 8 vCPUs (AMD EPYC, Intel Xeon).", "RPBE single point of a molecule in VASP, after a rough start in RPBE, 2 runs (2 to 5 atoms): 23 to 48 s each on 8 vCPUs (AMD EPYC, Intel Xeon).", "HSE06-D3(BJ) single point of a molecule in VASP, after a rough start in RPBE, 2 runs (2 to 5 atoms): 30 to 32 s each on 8 vCPUs (AMD EPYC, Intel Xeon).", "rev-vdW-DF2 single point in VASP, after a rough start in RPBE, 6 runs (81 to 86 atoms): 154 to 2,082 s each on 16 vCPUs (AMD EPYC, Intel Xeon).", "RPBE single point in VASP, after a rough start in RPBE, 6 runs (81 to 86 atoms): 135 to 318 s each on 16 vCPUs (AMD EPYC, Intel Xeon).", "HSE06-D3(BJ) single point in VASP, after a rough start in RPBE, 6 runs (81 to 86 atoms): 594 to 1,019 s each on 32 vCPUs (AMD EPYC, Intel Xeon).", "r²SCAN+rVV10 force constants by finite differences in VASP, 6 runs (81 to 86 atoms): 2,203 to 5,109 s each on 32 vCPUs (AMD EPYC).", "r²SCAN+rVV10 force constants by finite differences in VASP, 2 runs (2 to 5 atoms): 323 to 889 s each on 8 vCPUs (AMD EPYC, Intel Xeon).", "r²SCAN+rVV10 search for saddles and their ends in VASP, with the learned potential PET-MAD choosing the steps (86 atoms): 12,211 s on 32 vCPUs (AMD EPYC).", "search for open lines to the bond with the learned potential PET-MAD and D3(BJ) (86 atoms): 585 s on 16 vCPUs (Intel Xeon).", "r²SCAN+rVV10 search for a direct attack in VASP, with the learned potential PET-MAD choosing the steps, 2 runs (86 atoms): 7,496 to 9,476 s each on 32 vCPUs (AMD EPYC)."]}